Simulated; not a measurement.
{"formula": "Mg2Mn3O8", "space_group": "R3m", "property": "relaxed structure and formation energy", "method": {"name": "r²SCAN+U (U = 1.7 eV on Mn)", "program": "dft", "known_error": "On oxides and halides with a U in our tests, it missed measured formation enthalpies by 0.03 eV per atom and volumes by 1% on average. Its competing phases and elements may have used any of our builds. Put on one zero, their energies agreed within 0.13 meV per atom in nine of ten, but about one magnetic run in fifty ended in another state."}, "notes": ["A learned potential took the relaxation's first steps, and DFT finished it. No distortion of lower symmetry was looked for, except any that an order of spins or orbitals brings, so the crystal may be unstable against one.", "The hull is built from a list of measured and predicted phases of these elements, in the same method. Most of those were relaxed by a learned potential and then loosely by DFT, which in a few left the potential's cell as it was.", "The energies of the metals with a U, and of O₂, F₂ and Cl₂, each have a shift that is fitted to measured formation enthalpies.", "A label such as Mg1 counts that element's sites, in the structure's order.", "The formation energy is relative to hcp Mg, Mn's fitted energy and O₂'s fitted energy.", "The relaxed crystal is itself among the listed phases, one from the Materials Project.", "In our tests on oxides, the gap in r²SCAN with a U missed measured ones by 0.5 eV on average, and was about as often too wide as too narrow.", "r²SCAN+U can choose the wrong magnetic order, or give one to a crystal that really has none."], "caution": "Some of these results are doubtful; see the notes after them.", "structure": {"cell": {"a": 5.761, "c": 14.565}, "sites": [["Mg", "3a", 0, 0, 0], ["Mg", "3a", 0, 0, 0.38], ["Mn", "9b", 0.1633, 0.8367, 0.8345], ["O", "3a", 0, 0, 0.2384], ["O", "3a", 0, 0, 0.7658], ["O", "9b", 0.1514, 0.8486, 0.0934], ["O", "9b", 0.1832, 0.8168, 0.5696]], "relaxed_in": "r²SCAN+U (U = 1.7 eV on Mn)", "before_relaxation": {"source": "a calculated one from the Alexandria database", "space_group": "R3m", "cell": {"a": 5.875, "c": 14.736}, "sites": [["Mg", "3a", 0, 0, 0], ["Mg", "3a", 0, 0, 0.382], ["Mn", "9b", 0.1638, 0.8362, 0.8345], ["O", "3a", 0, 0, 0.2392], ["O", "3a", 0, 0, 0.7657], ["O", "9b", 0.1512, 0.8488, 0.0929], ["O", "9b", 0.1834, 0.8166, 0.5699]]}}, "values": {"formation_energy_eV_per_atom": -2.208, "energy_above_hull_meV_per_atom": 62, "band_gap_eV": 1.92, "gap_is_direct": false, "least_direct_gap_eV": 1.99, "density_g_per_cm3": 4.06, "volume_Å3_per_atom": 10.73, "magnetic_order": "ferromagnetic", "kind_of_order_is_decided_in_this_method": false, "net_moment_μB_per_formula_unit": 9.0, "dimensions_of_bonding": 3, "is_polar": true, "nearest_neighbours_Å": {"Mn–O": 1.86, "Mg–O": 1.94}, "neighbours": {"Mg1": "6 O (3 at 2.03 and 3 at 2.06 Å) [MgO₆ octahedron, angles 78 to 101°]", "Mg2": "4 O (3 at 1.94 and 1 at 2.06 Å) [MgO₄ tetrahedron]", "Mn": "6 O at 1.86 to 1.98 Å [MnO₆ octahedron, angles 83 to 97°]", "O1": "3 Mn at 1.98 Å and 1 Mg at 2.06 Å", "O2": "3 Mn at 1.91 Å", "O3": "2 Mg at 1.94 and 2.03 Å and 2 Mn at 1.94 Å", "O4": "2 Mn at 1.86 Å (99° apart) and 1 Mg at 2.06 Å"}, "shortest_distances_of_other_pairs_Å": {"Mn–Mn": 2.82, "Mg–Mn": 2.91, "Mg–Mg": 3.39}, "lowest_mixture_of_other_formulas": [{"formula": "MgMnO3", "space_group": "R-3", "share_of_atoms": 0.769, "formation_energy_eV_per_atom": -2.39, "structure_is_from": "the Materials Project"}, {"formula": "MnO2", "space_group": "P4_2/mnm", "share_of_atoms": 0.231, "formation_energy_eV_per_atom": -1.836, "structure_is_from": "the Materials Project"}], "energy_above_that_mixture_meV_per_atom": 54}, "notes_on_the_results": {"notes": ["Another state ties with parallel spins, which are shown by convention.", "Through its 6 O, Mg1 shares edges with 6 Mn, and corners with 3 Mg (Mg–O–Mg 117°). Through its 4 O, Mg2 shares corners with 3 Mg (Mg–O–Mg 117°) and 9 Mn. Through its 6 O, Mn shares edges with 2 Mg and 4 Mn, and corners with 3 Mg.", "The crystal lies 62 meV per atom above another structure of this formula, one built by analogy with a form of Ca₂Pt₃O₈, in space group R-3m. That structure has a formation energy of −2.270 eV per atom and 10.2 Å³ per atom, and is listed with 13 atoms in its primitive cell. On its own mesh of k-points, that structure's gap is 2.3 eV in r²SCAN+U (a full calculation may find another magnetic order, and a gap that differs by about 1 eV).", "The magnetic order is undecided, since the lowest states are too close to rank with confidence.", "The gap depends on the order: in r²SCAN+U and on the same k-points, another state, with opposed spins and no net moment, has a gap that is 0.24 eV wider.", "Occupations of the d shells' natural orbitals, out of 1 for each spin, with U = 1.7 eV on Mn: Mn, majority 1.00, 0.99 × 2, 0.52, 0.48 and minority 0.33, 0.31, 0.15, 0.10 × 2.", "The band gap is indirect, from Γ to the zone-boundary point k = (0, 0.5, 1). Both edges of the gap belong to the majority spin. The least direct gap within one spin lies at the zone-boundary point k = (0, 0.5, 1). Here k is in the reciprocal axes of the conventional cell."]}, "run_times": {"relaxation_and_ground_state": ["The learned potential PET-OMat, first guess at the structure, which DFT may not use (13 atoms): 9 s on 4 vCPUs (AMD EPYC).", "r²SCAN+U single point, 11 runs: from 8 s (13 atoms, 4×4×4 k-mesh, light settings) to 30 s (13 atoms, 320 k-points, spin-polarised) on 4 vCPUs, summing to 3.6 min.", "r²SCAN+U single point, 4 runs (spin-polarised): from 10 s (26 atoms, 32 k-points, light settings) to 33 s (26 atoms, 200 k-points) on 16 vCPUs (AMD EPYC), summing to 68 s.", "r²SCAN+U relaxation (13 atoms, 4×4×4 k-mesh, spin-polarised, 6 steps): 25 s on 4 vCPUs (AMD EPYC).", "r²SCAN+U relaxation (26 atoms, 36 k-points, spin-polarised, 5 steps): 20 s on 16 vCPUs (AMD EPYC).", "r²SCAN+U single point with band energies, 3 runs (13 atoms, 400 k-points, spin-polarised): from 14 s (bands at 20 k-points) to 18 s (bands at 60 k-points) on 16 vCPUs (AMD EPYC), summing to 46 s.", "Together these used 52 vCPU-minutes."]}}